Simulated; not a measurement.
{"formula": "Ti2Pd3Au3", "space_group": "R32", "property": "plasma frequency and Fermi velocity", "method": {"name": "r²SCAN", "program": "The DFT code and BoltzTraP2 26.3.1", "known_error": "In our tests on 28 metals, its plasma frequencies missed the measured ones by 13% in the median and were mostly too high, most of all in the magnets Fe and FeSn, at 1.7 and 2.6 times the measured."}, "notes": ["BoltzTraP2 interpolated the bands from 170 irreducible k-points. The sums over the Fermi surface are at 300 K, without spin–orbit coupling. The plasma frequency is Drude's, unscreened. All electrons are taken to have one mean free path λ, which isn't calculated. Correlations that make electrons heavier are left out."], "values": {"plasma_frequency_eV": 3.78, "rms_fermi_velocity_1e5_m_per_s": 4.69, "resistivity_times_mean_free_path_1e-16_ohm_m2": 17.4, "lowest_plasma_frequency_eV": 3.77, "highest_plasma_frequency_eV": 3.8, "resistivity_times_mean_free_path_along_best_axis_1e-16_ohm_m2": 17.2, "resistivity_times_mean_free_path_along_worst_axis_1e-16_ohm_m2": 17.4}, "structure": {"cell": {"a": 7.158, "c": 8.751}, "sites": [["Ti", "6c", 0, 0, 0.2475], ["Pd", "9d", 0.2488, 0, 0], ["Au", "9e", 0.7464, 0, 0.5]], "relaxed_in": "r²SCAN", "starting_structure": "a calculated one from the Alexandria database"}, "ground_state": {"method": "r²SCAN", "program": "dft", "energy_above_hull_meV_per_atom": 71, "magnetic_order": "none"}, "notes_on_the_results": {"notes": ["The plasma frequency is 3.77 eV in the ab plane and 3.80 along c, with a root mean square of 3.78. On their own k-mesh, these sums have 0.40 states per eV and atom at the Fermi level.", "The resistivity times λ is 17.4 × 10⁻¹⁶ Ω m² in the ab plane and 17.2 along c, with a harmonic mean of 17.4."]}, "run_times": {"this_property": ["r²SCAN single point with band energies (8 atoms, 500 k-points, bands at 85 k-points): 25 s on 4 vCPUs (AMD EPYC).", "r²SCAN single point with band energies, 2 runs (8 atoms, 500 k-points): 11 s (bands at 170 k-points) and 16 s (bands at 320 k-points) on 16 vCPUs.", "BoltzTraP2, band interpolation and Boltzmann transport, 2 runs (8 atoms, 3 bands): 4 s (170 irreducible k-points) and 5 s (85 irreducible k-points) on 4 vCPUs (AMD EPYC).", "Together these used 9.5 vCPU-minutes."]}}